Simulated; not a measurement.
{"formula": "Ca2MnV2O8·2H2O", "space_group": "P-1", "property": "band gap", "method": {"name": "HSE06, without phonons or spin–orbit coupling", "program": "dft", "known_error": "In our tests on 44 magnetic insulators of 3d metals, HSE06 missed the measured gap, mostly an edge of absorption, by 0.7 eV on average, and was usually too wide."}, "notes": ["The least direct gap is taken within one spin.", "HSE06's band edges were sought on its k-mesh, at points where the ground state's bands lie at or near their edges, and where its own levels pointed to a narrower gap. So a place that symmetry doesn't fix is usually taken from those bands, and is only rough.", "Excitations within a partly filled d shell can absorb light far below this gap.", "Coordinates of k are in the reciprocal axes of the conventional cell.", "The remaining notes are on the crystal's structure and ground state.", "r²SCAN+U can choose the wrong magnetic order, or give one to a crystal that really has none."], "caution": "The crystal's structure or ground state is in some doubt; see the notes after the results.", "structure": {"cell": {"a": 5.736, "b": 5.809, "c": 6.781, "alpha": 90.63, "beta": 75.35, "gamma": 72.05}, "sites": [["Ca", "2i", 0.3167, 0.4112, 0.7617], ["Mn", "1a", 0, 0, 0], ["V", "2i", 0.3526, 0.247, 0.2319], ["O", "2i", 0.0727, 0.148, 0.6976], ["O", "2i", 0.1161, 0.3, 0.104], ["O", "2i", 0.2953, 0.4795, 0.4137], ["O", "2i", 0.3686, 0.7497, 0.9364], ["O", "2i", 0.3893, 0.9794, 0.3343], ["H", "2i", 0.0776, 0.7476, 0.3399], ["H", "2i", 0.1933, 0.0577, 0.5668]], "relaxed_in": "r²SCAN+U (U = 1.7 eV on Mn and 1 eV on V)", "starting_structure": "a calculated one from the Open Quantum Materials Database"}, "values": {"band_gap_eV": 3.51, "gap_type": "indirect", "valence_top_at": "zone-boundary point k = (0.5, 0, 0)", "conduction_bottom_at": "Γ", "least_direct_gap_eV": 3.67, "least_direct_gap_at": "near k = (−0.41, 0.22, 0.06)", "sizes_of_the_largest_moments_within_atomic_spheres_μB": {"Mn": 4.19}}, "ground_state": {"method": "r²SCAN+U", "program": "dft", "energy_above_hull_meV_per_atom": 0, "band_gap_eV": 2.44, "magnetic_order": "ferromagnetic", "kind_of_order_is_decided_in_this_method": false}, "notes_on_the_results": {"notes": ["Both edges belong to the majority spin.", "The remaining notes are on the crystal's structure and ground state.", "The magnetic order is undecided, since the lowest states are too close to rank with confidence."]}, "run_times": {"this_property": ["HSE06 single point with band energies (19 atoms, 40 k-points, bands at 5 k-points, spin-polarised): 29 s on 16 vCPUs (AMD EPYC)."]}}